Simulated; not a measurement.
{"formula": "Li2O2", "space_group": "P-62m", "property": "Seebeck coefficient against doping and temperature", "of": {"carriers": "electrons"}, "method": {"name": "Boltzmann equation at a constant relaxation time, on r²SCAN's bands with spin–orbit coupling", "program": "The DFT code and BoltzTraP2 26.3.1", "known_error": "In our only tests with gaps over 1 eV in r²SCAN, on three oxides and TiCoSb, whose gaps reach 2.2 eV, it fell short of all 14 measured coefficients, typically by a third."}, "notes": ["BoltzTraP2 interpolated the bands from 315 k-points that symmetry leaves distinct, and misses further points near the edges by about 1 meV.", "Each mass is that of one parabolic band with as many electrons and the same conductivity or Seebeck coefficient.", "While one sign of carrier conducts, the coefficient depends on how the relaxation time changes with energy, and not on its length. The second set of values has scattering in proportion to the density of states, which in doped crystals missed measurements by more, nearly always falling short, and sometimes had the wrong sign.", "Doping only moves the Fermi level in the static crystal's bands, which is crude at 10²¹ per cm³. Phonon drag and polarons are left out, and whether the crystal can be so doped or so heated isn't calculated.", "The remaining notes are on the crystal's structure and ground state.", "The gap in r²SCAN is typically 20 to 30% too narrow, by our tests."], "caution": "Some of these results are doubtful; see the notes after them.", "structure": {"cell": {"a": 5.306, "c": 3.953}, "sites": [["Li", "3f", 0.311, 0, 0], ["Li", "3g", 0.6449, 0, 0.5], ["O", "2e", 0, 0, 0.3097], ["O", "4h", "1/3", "2/3", 0.1917]], "relaxed_in": "r²SCAN", "starting_structure": "a guess, made by putting other elements into another crystal's structure, and relaxing or resizing it with learned potentials"}, "values": {"net_doping_per_cm3": [1e+18, 1e+19, 1e+20, 1e+21], "seebeck_coefficient_microvolt_per_K": {"300 K": [-660, -462, -271, -113], "600 K": [-768, -569, -373, -190], "900 K": [-821, -623, -425, -233]}, "seebeck_coefficient_with_scattering_by_density_of_states_microvolt_per_K": {"300 K": [-584, -387, -201, -78], "600 K": [-702, -504, -310, -145], "900 K": [-779, -581, -385, -208]}, "seebeck_coefficient_by_axis_microvolt_per_K": {"a": {"300 K": [-609, -411, -217, -47], "600 K": [-686, -488, -291, -106], "900 K": [-730, -532, -334, -142]}, "c": {"300 K": [-662, -464, -273, -114], "600 K": [-769, -571, -375, -191], "900 K": [-823, -624, -427, -234]}}, "conductivity_over_relaxation_time_1e18_per_ohm_m_s": {"300 K": [0.035, 0.35, 3.5, 34], "600 K": [0.034, 0.34, 3.4, 34], "900 K": [0.034, 0.34, 3.4, 33]}, "conductivity_over_relaxation_time_by_axis_1e18_per_ohm_m_s": {"a": {"300 K": [0.002, 0.02, 0.19, 1.0], "600 K": [0.0011, 0.011, 0.11, 0.76], "900 K": [0.00074, 0.0074, 0.072, 0.56]}, "c": {"300 K": [0.1, 1.0, 10, 100], "600 K": [0.1, 1.0, 10, 100], "900 K": [0.099, 0.99, 9.9, 99]}}, "fermi_level_above_the_conduction_band_bottom_eV": {"300 K": [-0.13, -0.07, 0.0, 0.09], "600 K": [-0.32, -0.2, -0.08, 0.07], "900 K": [-0.53, -0.35, -0.17, 0.02]}, "conductivity_mass_in_electron_masses": {"300 K": [0.8, 0.8, 0.8, 0.82], "600 K": [0.82, 0.82, 0.82, 0.83], "900 K": [0.84, 0.84, 0.84, 0.85]}, "seebeck_mass_in_electron_masses": {"300 K": [3.6, 3.6, 3.7, 4.2], "600 K": [4.2, 4.2, 4.2, 4.4], "900 K": [4.2, 4.2, 4.2, 4.2]}, "highest_power_factor_over_relaxation_time_1e10_W_per_m_K2_s": {"300 K": 44, "600 K": 120, "900 K": 180}, "doping_at_that_power_factor_per_cm3": {"300 K": 9e+20, "600 K": 1e+21, "900 K": 1e+21}, "seebeck_coefficient_at_that_power_factor_microvolt_per_K": {"300 K": -120, "600 K": -190, "900 K": -233}, "gap_of_these_bands_eV": 2.6}, "ground_state": {"method": "r²SCAN", "program": "dft", "energy_above_hull_meV_per_atom": 14, "magnetic_order": "none"}, "notes_on_the_results": {"notes": ["The bands have a gap of 2.60 eV, against a gap of 2.61 eV without spin–orbit coupling.", "Within 0.3 eV of their bottom, the conduction bands have minima at A (one valley), at H (2 valleys, 0.14 eV higher) and at H (one valley, 0.23 eV higher). Valleys with a barrier of under 15 meV between them count as one.", "The values without an axis are for grains of all orientations side by side. It can conduct under 5% as well in the plane of a and b as it does at best, so the coefficient there is of little use.", "The highest power factor is sought among the dopings of 10¹⁷ to 10²¹ per cm³ that give the coefficient the carriers' own sign, and leave the Fermi level within 0.5 eV of the gap. At 600 and 900 K it is still rising at one of those limits.", "The remaining notes are on the crystal's structure and ground state.", "The crystal lies 14 meV per atom above another structure of this formula, one from the Materials Project in space group P6_3/mmc."]}, "run_times": {"this_property": ["r²SCAN+SOC single point with band energies, 3 runs (12 atoms, 150 k-points): from 6 s (bands at 48 k-points) to 19 s (bands at 175 k-points) on 16 vCPUs, summing to 32 s.", "BoltzTraP2, band interpolation and Boltzmann transport (12 atoms, 14 bands, 315 irreducible k-points): 10 s on 4 vCPUs (AMD EPYC).", "BoltzTraP2, band interpolation and search for valleys (12 atoms, 14 bands, 315 irreducible k-points): 6 s on 4 vCPUs (AMD EPYC).", "Together these used 9.6 vCPU-minutes."]}}